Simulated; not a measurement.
{"formula": "TlRe3Se4Cl2", "space_group": "P-1", "property": "Bader charges", "method": {"name": "r²SCAN+rVV10, with Bader's analysis of the density", "program": "our DFT code", "known_error": "In our tests on over 100 crystals, our DFT code's and VASP's mean charges of an element differed by 0.01 e in the median, and by about 0.3 e at most, in perchlorates, where our DFT code's match a calculation with all the electrons."}, "notes": ["Sites are numbered by element in the order of the structure's list, and are given only where an element's atoms differ by 0.05 e or more.", "A Bader charge is not an oxidation state: in a salt it's usually smaller, and in an alloy it also counts how the atoms share the space.", "Our own script averages the atoms' charges, and gives any maximum of the density on a bond between two like atoms of a non-metal or metalloid to those atoms.", "The values leave out spin–orbit coupling.", "The remaining notes are on the crystal's structure and ground state.", "The gap in r²SCAN+rVV10 is typically 20 to 30% too narrow, by our tests."], "structure": {"cell": {"a": 6.592, "b": 8.764, "c": 8.842, "alpha": 84.94, "beta": 82.5, "gamma": 68.87}, "sites": [["Tl", "2i", 0.2012, 0.1311, 0.4672], ["Re", "2i", 0.2757, 0.4204, 0.0244], ["Re", "2i", 0.3221, 0.6839, 0.1047], ["Re", "2i", 0.4068, 0.6032, 0.8158], ["Se", "2i", 0.0209, 0.7152, 0.942], ["Se", "2i", 0.2002, 0.4967, 0.3006], ["Se", "2i", 0.3628, 0.3423, 0.7505], ["Se", "2i", 0.4557, 0.8555, 0.8978], ["Cl", "2i", 0.0848, 0.9218, 0.2414], ["Cl", "2i", 0.2872, 0.7412, 0.5758]], "relaxed_in": "r²SCAN+rVV10", "starting_structure": "a calculated one from the Materials Project"}, "values": {"mean_charges_e": {"Tl": 0.73, "Re": 0.8, "Se": -0.48, "Cl": -0.61}, "charges_of_unlike_sites_e": {"Re1": 0.7, "Re2": 0.86, "Re3": 0.85}, "mean_basin_volumes_Å3": {"Tl": 31.2, "Re": 14.0, "Se": 27.5, "Cl": 26.5}}, "ground_state": {"method": "r²SCAN+rVV10", "program": "our DFT code", "energy_above_hull_meV_per_atom": 0, "magnetic_order": "none"}, "run_times": {"this_property": ["Our DFT code, r²SCAN+rVV10 single point with Bader charges (20 atoms, 90 k-points): 35 s on 16 vCPUs (AMD EPYC)."]}}